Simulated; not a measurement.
{"formula": "La6Sb3TeSe2", "space_group": "C2/m", "property": "relaxed structure and formation energy", "method": {"name": "r²SCAN+rVV10", "program": "dft"}, "notes": ["A learned potential took the relaxation's first steps, and DFT finished it. No distortion of lower symmetry was looked for, except any that an order of spins or orbitals brings, so the crystal may be unstable against one.", "The values with spin–orbit coupling rest on a further run, with no atom moved. All the others leave it out.", "The hull is built from a list of measured and predicted phases of these elements, in the same method. Most of those were relaxed by a learned potential and then loosely by DFT, which in a few left the potential's cell as it was.", "The states at the Fermi level are averaged over about 0.1 eV.", "A label such as La1 counts that element's sites, in the structure's order.", "Our list of phases has no other structure of this formula, so none was compared."], "structure": {"cell": {"a": 19.587, "b": 4.526, "c": 8.985, "beta": 102.69}, "sites": [["La", "4i", 0.169, 0, 0.0784], ["La", "4i", 0.1698, 0, 0.5918], ["La", "4i", 0.496, 0, 0.2429], ["Sb", "2a", 0, 0, 0], ["Sb", "4i", 0.3357, 0, 0.6675], ["Te", "2c", 0, 0, 0.5], ["Se", "4i", 0.332, 0, 0.1654]], "relaxed_in": "r²SCAN+rVV10", "before_relaxation": {"source": "a calculated one from the Alexandria database", "space_group": "C2/m", "cell": {"a": 19.671, "b": 4.532, "c": 9.017, "beta": 102.89}, "sites": [["La", "4i", 0.1692, 0, 0.0782], ["La", "4i", 0.1699, 0, 0.5918], ["La", "4i", 0.4957, 0, 0.243], ["Sb", "2a", 0, 0, 0], ["Sb", "4i", 0.336, 0, 0.6678], ["Te", "2c", 0, 0, 0.5], ["Se", "4i", 0.332, 0, 0.1656]]}}, "values": {"formation_energy_eV_per_atom": -1.834, "energy_above_hull_meV_per_atom": 17, "cohesive_energy_eV_per_atom": 5.31, "band_gap_eV": 0.0, "states_at_fermi_level_per_eV_per_atom": 0.42, "unenhanced_sommerfeld_coefficient_mJ_per_K2_per_mol_of_atoms": 1.0, "density_g_per_cm3": 6.34, "volume_Å3_per_atom": 32.38, "magnetic_order": "none", "formation_energy_with_spin_orbit_eV_per_atom": -1.835, "band_gap_with_spin_orbit_eV": 0.0, "states_at_fermi_level_with_spin_orbit_per_eV_per_atom": 0.42, "dimensions_of_bonding": 3, "is_polar": false, "nearest_neighbours_Å": {"La–Se": 3.11, "La–Sb": 3.16, "La–Te": 3.22}, "neighbours": {"La1": "3 Se (1 at 3.11 and 2 at 3.15 Å) and 3 Sb at 3.23 Å", "La2": "2 Se at 3.15 Å, 3 Sb (1 at 3.17 and 2 at 3.23 Å) and 1 Te at 3.25 Å", "La3": "1 Se at 3.13 Å, 3 Sb (2 at 3.16 and 1 at 3.22 Å) and 2 Te at 3.22 Å", "Sb1": "6 La (4 at 3.16 and 2 at 3.23 Å) [octahedron]", "Sb2": "6 La (1 at 3.17, 1 at 3.22 and 4 at 3.23 Å) [octahedron]", "Te": "6 La (4 at 3.22 and 2 at 3.25 Å) [TeLa₆ octahedron]", "Se": "6 La (1 at 3.11, 1 at 3.13 and 4 at 3.15 Å) [SeLa₆ octahedron]"}, "lowest_mixture_of_other_formulas": [{"formula": "La4Sb3Te", "space_group": "I4/mmm", "share_of_atoms": 0.667, "formation_energy_eV_per_atom": -1.64, "structure_is_from": "Alexandria"}, {"formula": "LaSe", "space_group": "Fm-3m", "share_of_atoms": 0.333, "formation_energy_eV_per_atom": -2.274, "structure_is_from": "the Materials Project"}], "energy_above_that_mixture_meV_per_atom": 17}, "notes_on_the_results": {"notes": ["Through its 3 Se, La1 shares edges with 3 La, and corners with 9 La (La–Se–La 90 to 179°). Through its 1 Te and 2 Se, La2 shares edges with 3 La, and corners with 9 La (La–Se/Te–La 90 to 180°). Through its 2 Te and 1 Se, La3 shares edges with 3 La, and corners with 9 La (La–Se/Te–La 89 to 180°). That count leaves out Sb.", "The formation energy is relative to double hcp La, rhombohedral Sb, trigonal Te and trigonal Se.", "No lower state came from starting with parallel spins."], "on_the_method": {"known_error": "On compounds with a large volume per atom in our tests, it missed measured formation enthalpies by 0.06 eV per atom and volumes by 1.7% on average. Its competing phases and elements may have used any of our builds. Put on one zero, their energies agreed within 0.13 meV per atom in nine of ten, but about one magnetic run in fifty ended in another state."}}, "run_times": {"relaxation_and_ground_state": ["The learned potential PET-MAD, first guess at the structure, which DFT may not use (12 atoms): 9 s on 4 vCPUs (AMD EPYC).", "r²SCAN+rVV10 single point (12 atoms, 24 k-points, spin-polarised): 23 s on 4 vCPUs (AMD EPYC).", "r²SCAN+rVV10 single point, 4 runs (12 atoms): from 9 s (96 k-points, light settings) to 18 s (270 k-points) on 16 vCPUs (AMD EPYC), summing to 56 s.", "r²SCAN+rVV10 relaxation (12 atoms, 108 k-points, 5 steps): 20 s on 16 vCPUs (AMD EPYC).", "r²SCAN+rVV10 single point with band energies (12 atoms, 135 k-points, bands at 204 k-points): 29 s on 16 vCPUs (AMD EPYC).", "r²SCAN+rVV10 single point with density of states (12 atoms, 64 k-points, 512-point k-mesh for the density of states): 21 s on 16 vCPUs (AMD EPYC).", "r²SCAN+rVV10+SOC single point with density of states (12 atoms, 64 k-points, 512-point k-mesh for the density of states): 90 s on 16 vCPUs (AMD EPYC).", "Together these used 60 vCPU-minutes."]}}